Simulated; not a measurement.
{"formula": "Cs2V2O6·H2O", "space_group": "Pbcm", "property": "lattice thermal conductivity", "of": {"temperature_K": 600}, "method": {"name": "the phonons' Boltzmann equation with three-phonon, four-phonon and isotope scattering, and wave-like tunnelling between branches, on forces from r²SCAN", "program": "The DFT code, phono3py 4.13 and FourPhonon 1.3, with our own scripts for the force constants", "known_error": "In our tests near 300 K, some in PBEsol, crystals that were too anharmonic for this method or had imaginary modes came out at 0.3 to 4 times the measured value."}, "notes": ["An element's sites are numbered in the order in which the structure lists them.", "Wavevectors q are in the reciprocal axes of the conventional cell.", "The remaining notes are on the crystal's structure and ground state.", "In a chromate or an alkali metal's vanadate, the gap in r²SCAN can be too wide, as four were by 15 to 23% in our tests."], "caution": "Some of these results are doubtful; see the notes after them.", "values": {"conductivity_W_per_m_K": null}, "structure": {"cell": {"a": 5.704, "b": 18.225, "c": 9.018}, "sites": [["Cs", "4d", 0.0811, 0.2009, 0.25], ["Cs", "4d", 0.0869, 0.4672, 0.25], ["V", "8e", 0.3941, 0.6619, 0.5627], ["O", "4c", 0.7087, 0.25, 0], ["O", "4d", 0.2916, 0.8493, 0.25], ["O", "4d", 0.3806, 0.0518, 0.25], ["O", "8e", 0.2815, 0.5976, 0.0443], ["O", "8e", 0.3202, 0.1589, 0.5562], ["H", "8e", 0.4781, 0.0656, 0.1654]], "relaxed_in": "r²SCAN", "starting_structure": "a measured one from the Crystallography Open Database"}, "ground_state": {"method": "r²SCAN", "program": "dft", "energy_above_hull_meV_per_atom": 1, "magnetic_order": "none"}, "notes_on_the_results": {"notes": ["The conductivity isn't settled, since at 600 K the calculated widths of its phonons are on average 43.7% of their frequencies, counting none as over 100%, and we trust this perturbation theory only up to 8%. Without four-phonon scattering, whose calculated rates are unsure once they are so high, the mean width would be 11.4%. The fitted force constants give no imaginary phonon.", "The solution itself came to 1.00 W/(m K), as a mean over directions. That and the figures below may be far off, and count as no values. In our tests, crystals that were too anharmonic mostly came out at 0.4 to 0.9 times their measured conductivities, but CuI at 4 times. The force constants were fitted to the forces in 36 randomly displaced supercells, with Born charges found by perturbation theory with r²SCAN.", "By direction, the solution came to 0.94 W/(m K) along a, 0.65 along b and 1.41 along c.", "The heat capacity is 1.96 MJ/(m³ K). In displacements as large as classical thermal motion's, the cubic forces are 25% of the harmonic ones. The strongest bonds set that figure, which says little of a loosely held atom. Over all the modes, most of which carry little heat, the phonons' widths are on average 43.7% of their frequencies, and would be 11.4% without four-phonon scattering. Four-phonon collisions make 50% of the scattering of those that carry the heat.", "Half of the heat is carried by phonons below 31 cm⁻¹, and nine tenths below 778, in a spectrum that reaches 3535 and whose widest gap runs from 1660 to 3502. Half is carried by free paths of over 0.79 nm, in modes that hold 1.2% of the heat capacity. Half is carried by phonons that are faster than 1.5 km/s, and half by those that live longer than 0.81 ps. These medians follow whichever modes still carry the heat, so more scattering can raise them. Those figures are of the mean over directions. In the worst one, half of the heat is carried by modes that hold 0.17% of the heat capacity, and the carriers' velocities have a median component that way of 1.4 km/s, and their lifetimes a median of 1.4 ps. In the best, those are 3.2%, 1.3 km/s and 0.14 ps.", "By frequency, in steps of 100 cm⁻¹ from zero, the shares of the heat are 65, 10, 4, 5, 0, 3, 0, 4 and 4%, with 4% above 900. By branch, counted from the lowest at each wavevector, the first 6 carry 14, 14, 15, 6, 5 and 1%, and the other 150 together 45%.", "These are the 8 modes with the largest shares of the heat on this mesh of 63 wavevectors, each with its number of equivalent wavevectors, its frequency, speed and lifetime, and their joint share: branch 3 at q = (1/7, 0, 0), ×2, 23 cm⁻¹, 2.8 km/s, 4.2 ps, 10.4%; branch 5 at q = (1/7, 1/3, 0), ×4, 31 cm⁻¹, 2.7 km/s, 1.00 ps, 3.8%; branch 2 at q = (0, 1/3, 0), ×2, 12 cm⁻¹, 1.9 km/s, 4.4 ps, 3.5%; branch 1 at q = (1/7, 1/3, 0), ×4, 14 cm⁻¹, 1.4 km/s, 3.2 ps, 3.4%; branch 4 at q = (0, 1/3, 0), ×2, 17 cm⁻¹, 2.4 km/s, 2.5 ps, 3.0%; branch 2 at q = (1/7, 0, 0), ×2, 17 cm⁻¹, 1.8 km/s, 2.3 ps, 2.5%; branch 1 at q = (0, 1/3, 0), ×2, 9 cm⁻¹, 1.4 km/s, 5.7 ps, 2.4%; branch 2 at q = (0, 0, 1/3), ×2, 22 cm⁻¹, 1.7 km/s, 1.6 ps, 2.4%. The modes nearest Γ also stand for the longer waves that the mesh misses, so their shares, and those of the lowest frequencies, depend on the mesh. The four-phonon rates are sampled at random, so the lifetime and share of a mode that is scattered mostly that way can be far off.", "It would be 13% higher without four-phonon scattering, the same with one isotope of each element, and the same by relaxation times. Tunnelling between modes gives 93% of it, or 0.93 W/(m K), which is left out of the shares of the heat above. In grains of 100 nm, whose walls scatter every phonon, it is 1.00 W/(m K), or 100% as much. That includes 0.93 W/(m K) of tunnelling, which was calculated again with the walls' scattering added to the modes' widths. Of the heat in those grains, tunnelling aside, half is carried below 31 cm⁻¹ and nine tenths below 782, and the lowest three branches carry 41%. With tunnelling, the conductivity within such a grain is 0.94 W/(m K) along a, 0.65 along b and 1.41 along c. Tunnelling isn't calculated again for the mean values without four-phonon scattering and with one isotope of each element, but is held at 0.93 W/(m K).", "By the fitted force constants, the lowest optical mode at Γ is 22 cm⁻¹, moving the atoms mostly along c, with 46% of its kinetic energy on Cs (45% on Cs1), 28% on O and 26% on V; and the lowest mode of the waves that double the cell, at q = (0, 1/2, 0), is 13 cm⁻¹, moving the atoms mostly along c, with 56% of its kinetic energy on Cs (29% on Cs1 and 27% on Cs2), 23% on O and 21% on V. Under 40 cm⁻¹ the fit can be off by tens of cm⁻¹, and can hide a weak instability. A mode can be low because its atoms are heavy, so these shares needn't show which atom is held most loosely.", "At 600 K its phonons are strongly damped. Heat then also shifts their frequencies, which is left out, and can change the value by a third or more. The widths and the four-phonon share may be too high, and the conductivity too low, since the crystal has stiff bonds, with phonons up to 3535 cm⁻¹, and where such bonds swing, as in a molecular ion, this method can overstate four-phonon scattering. Hydrogen's zero-point motion is large, and its effect on the force constants is left out. In our test, r²SCAN gave LiH 1.5 times its measured conductivity, and NaH 3 times a pressed pellet's.", "A separate calculation of its harmonic spectrum, by frozen waves, found no imaginary mode at its own wavevectors."]}, "run_times": {"this_property": ["Drawing of randomly displaced supercells: 4 s on 4 vCPUs (AMD EPYC).", "r²SCAN single point, 40 runs: from 17 s (156 atoms, 3 k-points) to 1.9 min (260 atoms, 2 k-points) on 16 vCPUs, summing to 33 min.", "r²SCAN DFPT permittivity and Born charges with their ground state (52 atoms, 12 k-points, further k-points of its own for the field's response): 26 s on 16 vCPUs (AMD EPYC).", "phono3py and FourPhonon, phonon Boltzmann transport with three-phonon scattering and randomly sampled four-phonon processes, after a fit of force constants to given forces (52 atoms, 63 three-phonon q-points): 7.8 min on 16 vCPUs (Intel Xeon).", "Together these used 11 vCPU-hours."]}}